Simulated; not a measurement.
{"formula": "TiCoRhPt", "space_group": "Pmmm", "property": "relaxed structure and formation energy", "method": {"name": "r²SCAN", "program": "dft", "known_error": "On magnetic metals in our tests, it missed measured formation enthalpies by 0.08 eV per atom and volumes by 2% on average. Its competing phases and elements may have used any of our builds. Put on one zero, their energies agreed within 0.13 meV per atom in nine of ten, but about one magnetic run in fifty ended in another state."}, "notes": ["A learned potential took the relaxation's first steps, and DFT finished it. No distortion of lower symmetry was looked for, except any that an order of spins or orbitals brings, so the crystal may be unstable against one.", "The values with spin–orbit coupling rest on a further run, with no atom moved and the spins started along c. All the others leave it out.", "The hull is built from a list of measured and predicted phases of these elements, in the same method. Most of those were relaxed by a learned potential and then loosely by DFT, which in a few left the potential's cell as it was.", "In our tests the cohesive energies of 22 transition metals missed by 0.4 eV per atom on average, and a compound carries its elements' errors in proportion.", "The states at the Fermi level are averaged over about 0.1 eV.", "The formation energy is relative to ω-Ti (lower in r²SCAN than its usual form), ferromagnetic fcc Co (lower in r²SCAN than its usual form), fcc Rh and fcc Pt.", "Our list of phases has no other structure of this formula, so none was compared.", "r²SCAN puts the magnetic metals Cr, Fe and Co too low in energy beside many of their compounds, so one that has been made can seem unstable, most of all where that element is among its competing phases. In our tests, the formation energies of CoSb, Co₂P, Zr₂Co, HfCo₂, FeGe, FeSi and Cr₃Si lay about 0.1 to 0.2 eV per atom above measured ones, but those of Pt's alloys with Cr or Fe (CrPt₃, FePt, FePt₃ and Fe₃Pt) lay about as far below.", "r²SCAN can give a metal moments that are too large, or that the real one lacks, and can choose the wrong order."], "structure": {"cell": {"a": 3.686, "b": 3.873, "c": 3.857}, "sites": [["Ti", "1a", 0, 0, 0], ["Co", "1g", 0, 0.5, 0.5], ["Rh", "1f", 0.5, 0.5, 0], ["Pt", "1d", 0.5, 0, 0.5]], "relaxed_in": "r²SCAN", "before_relaxation": {"source": "a calculated one from the Alexandria database", "space_group": "Pmmm", "cell": {"a": 3.74, "b": 3.783, "c": 3.876}, "sites": [["Ti", "1a", 0, 0, 0], ["Co", "1g", 0, 0.5, 0.5], ["Rh", "1f", 0.5, 0.5, 0], ["Pt", "1d", 0.5, 0, 0.5]]}}, "values": {"formation_energy_eV_per_atom": -0.682, "energy_above_hull_meV_per_atom": 0, "cohesive_energy_eV_per_atom": 5.81, "band_gap_eV": 0.0, "states_at_fermi_level_per_eV_per_atom": 0.42, "unenhanced_sommerfeld_coefficient_mJ_per_K2_per_mol_of_atoms": 0.98, "density_g_per_cm3": 12.21, "volume_Å3_per_atom": 13.76, "magnetic_order": "ferromagnetic", "kind_of_order_is_decided_in_this_method": true, "net_moment_μB_per_formula_unit": 1.66, "formation_energy_with_spin_orbit_eV_per_atom": -0.677, "band_gap_with_spin_orbit_eV": 0.0, "states_at_fermi_level_with_spin_orbit_per_eV_per_atom": 0.43, "dimensions_of_bonding": 3, "is_polar": false, "nearest_neighbours_Å": {"Co–Rh": 2.67, "Ti–Pt": 2.67}, "neighbours": {"Ti": "4 Pt at 2.67 Å, 4 Rh at 2.67 Å and 4 Co at 2.73 Å [cuboctahedron]", "Co": "4 Rh at 2.67 Å, 4 Pt at 2.67 Å and 4 Ti at 2.73 Å [cuboctahedron]", "Rh": "4 Co at 2.67 Å, 4 Ti at 2.67 Å and 4 Pt at 2.73 Å [cuboctahedron]", "Pt": "4 Ti at 2.67 Å, 4 Co at 2.67 Å and 4 Rh at 2.73 Å [cuboctahedron]"}, "shortest_distances_of_other_pairs_Å": {"Ti–Ti": 3.69, "Co–Co": 3.69, "Rh–Rh": 3.69, "Pt–Pt": 3.69}, "lowest_mixture_of_other_formulas": [{"formula": "Ti3Pt5", "space_group": "Ibam", "share_of_atoms": 0.25, "formation_energy_eV_per_atom": -1.021, "structure_is_from": "the Materials Project"}, {"formula": "Ti3Rh5", "space_group": "Pbam", "share_of_atoms": 0.25, "formation_energy_eV_per_atom": -0.838, "structure_is_from": "the Materials Project"}, {"formula": "Ti2Rh3Pt3", "space_group": "Pmmm", "share_of_atoms": 0.25, "formation_energy_eV_per_atom": -0.861, "structure_is_from": "Alexandria"}, {"formula": "Co", "share_of_atoms": 0.25}], "energy_above_that_mixture_meV_per_atom": -2}, "run_times": {"relaxation_and_ground_state": ["The learned potential PET-OMat, first guess at the structure, which DFT may not use (4 atoms): 20 s on 4 vCPUs (Intel Xeon).", "r²SCAN single point (4 atoms, 144 k-points, spin-polarised): 15 s on 4 vCPUs (AMD EPYC).", "r²SCAN relaxation, 5 runs (spin-polarised): from 15 s (4 atoms, 686 k-points, 7 steps) to 30 s (8 atoms, 1,872 k-points, 4 steps) on 16 vCPUs (AMD EPYC), summing to 1.8 min.", "r²SCAN single point, 16 runs (light settings): from 7 s (4 atoms, 588 k-points) to 22 s (8 atoms, 294 k-points, spin-polarised) on 4 vCPUs (AMD EPYC), summing to 3.6 min.", "r²SCAN single point, 2 runs (spin-polarised): 10 s (16 atoms, 160 k-points, light settings) and 33 s (8 atoms, 1,872 k-points) on 16 vCPUs (AMD EPYC).", "r²SCAN single point with band energies (4 atoms, 3,744 k-points, bands at 559 k-points, spin-polarised): 22 s on 16 vCPUs (AMD EPYC).", "r²SCAN single point with density of states (4 atoms, 2,662 k-points, spin-polarised): 19 s on 16 vCPUs (AMD EPYC).", "r²SCAN+SOC single point with density of states (4 atoms, 2,662 k-points): 47 s on 16 vCPUs (AMD EPYC).", "Together these used 81 vCPU-minutes."]}}